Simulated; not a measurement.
{"formula": "V4AlSnC2", "space_group": "P-6m2", "property": "relaxed structure and formation energy", "method": {"name": "r²SCAN", "program": "dft", "known_error": "On alloys and other crystals with few anions or none in our tests, it missed measured formation enthalpies by 0.05 eV per atom and volumes by 1.5% on average. Its competing phases and elements may have used any of our builds. Put on one zero, their energies agreed within 0.13 meV per atom in nine of ten, but about one magnetic run in fifty ended in another state."}, "notes": ["A learned potential took the relaxation's first steps, and DFT finished it. No distortion of lower symmetry was looked for, except any that an order of spins or orbitals brings, so the crystal may be unstable against one.", "The values with spin–orbit coupling rest on a further run, with no atom moved. All the others leave it out.", "The hull is built from a list of measured and predicted phases of these elements, in the same method. Most of those were relaxed by a learned potential and then loosely by DFT, which in a few left the potential's cell as it was.", "In our tests the cohesive energies of 22 transition metals missed by 0.4 eV per atom on average, and a compound carries its elements' errors in proportion.", "The states at the Fermi level are averaged over about 0.1 eV.", "A label such as V1 counts that element's sites, in the structure's order.", "Our list of phases has no other structure of this formula, so none was compared.", "r²SCAN puts grey tin, the reference for Sn, about 0.1 eV per atom too far below white tin, the metal (against the real difference in Mehl et al., arXiv:2010.07168). So a metal's formation energy can be about 0.1 eV too high for each Sn atom, as our fit to measured intermetallics also finds, with a wide scatter. That changes its energy above the hull only where elemental Sn is a competing phase."], "values": {"formation_energy_eV_per_atom": -0.456, "energy_above_hull_meV_per_atom": 53, "cohesive_energy_eV_per_atom": 5.55, "band_gap_eV": 0.0, "states_at_fermi_level_per_eV_per_atom": 0.51, "unenhanced_sommerfeld_coefficient_mJ_per_K2_per_mol_of_atoms": 1.21, "density_g_per_cm3": 6.16, "volume_Å3_per_atom": 12.58, "magnetic_order": "none", "list_of_orders": [{"order": "spins opposed in 2/3 of the V1–V1 pairs at 2.99 Å and none at 8.53 Å (0.2 μB on V)", "energy_meV_per_magnetic_atom": -0.8}, {"order": "no moments", "energy_meV_per_magnetic_atom": 0}], "formation_energy_with_spin_orbit_eV_per_atom": -0.456, "band_gap_with_spin_orbit_eV": 0.0, "states_at_fermi_level_with_spin_orbit_per_eV_per_atom": 0.51, "dimensions_of_bonding": 3, "is_polar": false, "nearest_neighbours_Å": {"V–C": 2.03, "V–Al": 2.74, "V–Sn": 2.83}, "neighbours": {"V1": "3 C at 2.03 Å, 9 V (3 at 2.75 and 6 at 2.99 Å) and 3 Sn at 2.83 Å", "V2": "3 C at 2.03 Å, 3 Al at 2.74 Å and 9 V (3 at 2.75 and 6 at 2.99 Å)", "Al": "6 V at 2.74 Å and 6 Al at 2.99 Å [anticuboctahedron]", "Sn": "6 V at 2.83 Å and 6 Sn at 2.99 Å [anticuboctahedron]", "C": "6 V at 2.03 Å [CV₆ octahedron, angles 85 to 95°]"}, "lowest_mixture_of_other_formulas": [{"formula": "V12Al3C8", "space_group": "P6_3/mcm", "share_of_atoms": 0.575, "formation_energy_eV_per_atom": -0.636, "structure_is_from": "the Materials Project"}, {"formula": "V2AlC", "space_group": "P6_3/mmc", "share_of_atoms": 0.2, "formation_energy_eV_per_atom": -0.59, "structure_is_from": "the Materials Project"}, {"formula": "V2Sn", "space_group": "I4/mmm", "share_of_atoms": 0.15, "formation_energy_eV_per_atom": -0.17, "structure_is_from": "OQMD"}, {"formula": "Sn", "share_of_atoms": 0.075}], "energy_above_that_mixture_meV_per_atom": 53}, "structure": {"cell": {"a": 2.987, "c": 13.026}, "sites": [["V", "2g", 0, 0, 0.3275], ["V", "2h", "1/3", "2/3", 0.1631], ["Al", "1a", 0, 0, 0], ["Sn", "1d", "1/3", "2/3", 0.5], ["C", "2i", "2/3", "1/3", 0.2454]], "relaxed_in": "r²SCAN", "before_relaxation": {"source": "a calculated one, made by putting other elements into a structure from the Materials Project or the Crystallography Open Database and relaxing it with the learned potential PET-OMat", "space_group": "P-6m2", "cell": {"a": 3.007, "c": 13.097}, "sites": [["V", "2g", 0, 0, 0.3262], ["V", "2h", "1/3", "2/3", 0.1629], ["Al", "1a", 0, 0, 0], ["Sn", "1d", "1/3", "2/3", 0.5], ["C", "2i", "2/3", "1/3", 0.2447]]}}, "notes_on_the_results": {"notes": ["Through its 3 C, each V shares edges with 3 V, and corners with 9 V (V–C–V 95 to 180°). That count leaves out Al and Sn.", "The formation energy is relative to bcc V, fcc Al, grey Sn and graphite.", "This is the lowest state found from ten collinear starts. The list's distances and energies, per magnetic atom, are from rougher runs with fewer k-points, on the structure relaxed from parallel spins. With the two compared states relaxed and with the full k-points, the lowest of them no longer lies lower. The atoms that count as magnetic here are half of the V."]}, "run_times": {"relaxation_and_ground_state": ["The learned potential PET-OMat, first guess at the structure, which DFT may not use (8 atoms): 10 s on 4 vCPUs (AMD EPYC).", "r²SCAN single point, 15 runs: from 8 s (8 atoms, 432 k-points, light settings) to 40 s (16 atoms, 288 k-points, spin-polarised, light settings) on 4 vCPUs (AMD EPYC), summing to 4.6 min.", "r²SCAN single point, 9 runs (16 atoms, spin-polarised): from 17 s (288 k-points, light settings) to 61 s (600 k-points) on 16 vCPUs, summing to 4.6 min.", "r²SCAN relaxation, 2 runs (8 atoms, 441 k-points, spin-polarised, 5 steps): 12 s each on 16 vCPUs (AMD EPYC).", "r²SCAN single point with band energies (8 atoms, 507 k-points, bands at 174 k-points): 17 s on 4 vCPUs (AMD EPYC).", "r²SCAN single point with density of states (8 atoms, 300 k-points, 2,400-point k-mesh for the density of states): 13 s on 4 vCPUs (AMD EPYC).", "r²SCAN+SOC single point with density of states (8 atoms, 300 k-points, 2,400-point k-mesh for the density of states): 18 s on 16 vCPUs (AMD EPYC).", "Together these used 1.8 vCPU-hours."]}}